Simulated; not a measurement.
{"formula": "Ni19Ge12", "space_group": "C2", "property": "lattice thermal conductivity", "of": {"temperature_K": 600}, "method": {"name": "the phonons' Boltzmann equation with three-phonon, four-phonon and isotope scattering but none by electrons, and wave-like tunnelling between branches, on forces from r²SCAN", "program": "The DFT code, phono3py 4.13 and FourPhonon 1.3, with our own scripts for the force constants", "known_error": "In our tests near 300 K, some in PBEsol, crystals that were too anharmonic for this method or had imaginary modes came out at 0.3 to 4 times the measured value."}, "notes": ["In r²SCAN the crystal has no gap, or one of under 0.1 eV. Heat that electrons carry, which is most of a good metal's, is left out, and so is their scattering of phonons. In our test, InAs, InSb and black phosphorus, whose calculated gaps are under 0.1 eV, came within 13% of their measured conductivities. Cu, TiC and θ-TaN came within 15% of the lattice's part in published calculations that have that scattering, but W was 4 times as high. Al was about 2 to 3.5 times as high as published even without it. TiN, HfN, TaC and NbC, which were checked for their high values, were 4 to 9 times as high as published lattice parts.", "An element's sites are numbered in the order in which the structure lists them.", "The supercells' electrons are smeared by 0.2 eV, which weakens any anomaly that comes from the Fermi surface.", "Wavevectors q are in the reciprocal axes of the conventional cell."], "caution": "Some of these results are doubtful; see the notes after them.", "structure": {"cell": {"a": 11.53, "b": 6.644, "c": 9.98, "beta": 90.02}, "sites": [["Ni", "2a", 0, 0, 0], ["Ni", "4c", -0.0007, 0.3291, 0.2417], ["Ni", "4c", 0.0046, 0.67, 0.626], ["Ni", "4c", 0.0126, 0.6636, 0.8773], ["Ni", "4c", 0.1591, 0.1526, 0.6257], ["Ni", "4c", 0.1602, 0.161, 0.374], ["Ni", "4c", 0.1658, 0.8267, 0.2478], ["Ni", "4c", 0.1702, 0.4976, 0.4995], ["Ni", "4c", 0.172, 0.1479, 0.8768], ["Ni", "4c", 0.1778, 0.1732, 0.1238], ["Ge", "2a", 0, 0.35, 0], ["Ge", "2b", 0, 0.3075, 0.5], ["Ge", "4c", 0.0154, 0.9795, 0.7524], ["Ge", "4c", 0.1492, 0.8449, 0.4979], ["Ge", "4c", 0.1683, 0.5241, 0.7478], ["Ge", "4c", 0.1754, 0.8233, 0.0041], ["Ge", "4c", 0.1817, 0.4791, 0.2518]], "relaxed_in": "r²SCAN", "starting_structure": "a calculated one from the Materials Project"}, "values": {"conductivity_W_per_m_K": null}, "ground_state": {"method": "r²SCAN", "program": "dft", "energy_above_hull_meV_per_atom": 1, "magnetic_order": "none"}, "notes_on_the_results": {"notes": ["The conductivity isn't settled, since at 600 K the calculated widths of its phonons are on average 10.1% of their frequencies, and we trust this perturbation theory only up to 8%. The fitted force constants give no imaginary phonon.", "The solution itself came to 0.96 W/(m K), as a mean over directions. That and the figures below may be far off, and count as no values. In our tests, crystals that were too anharmonic mostly came out at 0.4 to 0.9 times their measured conductivities, but CuI at 4 times. The force constants were fitted to the forces in 142 randomly displaced supercells, without the long-range forces of Born charges, which need a gap.", "By direction, the solution came to 1.02 W/(m K) along a, 0.99 along b and 0.89 along c, and its principal values are 0.85, 0.99 and 1.06. The lowest lies 26° from c.", "The heat capacity is 3.30 MJ/(m³ K). In displacements as large as classical thermal motion's, the cubic forces are 28% of the harmonic ones. The strongest bonds set that figure, which says little of a loosely held atom. Over all the modes, most of which carry little heat, the phonons' widths are on average 10.1% of their frequencies. Four-phonon collisions make 23% of the scattering of those that carry the heat.", "Half of the heat is carried by phonons below 49 cm⁻¹, and nine tenths below 181, in a spectrum that reaches 325. Half is carried by free paths of over 2.7 nm, in modes that hold 0.59% of the heat capacity. Half is carried by phonons that are faster than 2.3 km/s, and half by those that live longer than 1.1 ps. These medians follow whichever modes still carry the heat, so more scattering can raise them.", "By frequency, in steps of 25 cm⁻¹ from zero, the shares of the heat are 11, 40, 22, 9, 3, 2, 3, 3, 2 and 2%, with 4% above 250. By branch, counted from the lowest at each wavevector, the first 6 carry 23, 29, 9, 4, 2 and 2%, and the other 87 together 32%.", "These are the 8 modes with the largest shares of the heat on this mesh of 210 wavevectors, each with its number of equivalent wavevectors, its frequency, speed and lifetime, and their joint share: branch 3 at q = (0, 0, 1/5), ×2, 36 cm⁻¹, 5.0 km/s, 3.1 ps, 3.9%; branch 2 at q = (0, 0, 1/5), ×2, 18 cm⁻¹, 2.6 km/s, 11 ps, 3.5%; branch 2 at q = (0, 1/7, 1/5), ×4, 29 cm⁻¹, 2.9 km/s, 3.8 ps, 3.1%; branch 2 at q = (1/3, 0, 0), ×2, 25 cm⁻¹, 2.5 km/s, 5.0 ps, 2.5%; branch 1 at q = (1/3, 1/7, 0), ×4, 31 cm⁻¹, 2.5 km/s, 3.3 ps, 2.4%; branch 1 at q = (0, 0, 1/5), ×2, 17 cm⁻¹, 2.5 km/s, 7.5 ps, 2.3%; branch 2 at q = (1/3, 1/7, 0), ×4, 34 cm⁻¹, 2.8 km/s, 2.3 ps, 2.1%; branch 1 at q = (0, 1/7, 0), ×2, 18 cm⁻¹, 2.5 km/s, 5.7 ps, 2.0%. The modes nearest Γ also stand for the longer waves that the mesh misses, so their shares, and those of the lowest frequencies, depend on the mesh. The four-phonon rates are sampled at random, so the lifetime and share of a mode that is scattered mostly that way can be far off.", "It would be 11% higher without four-phonon scattering, the same with one isotope of each element, and the same by relaxation times, which treat every collision as resisting the flow. Tunnelling between modes gives 69% of it, or 0.66 W/(m K), which is left out of the shares of the heat above. Our own correction for the longest sound waves, which phono3py's mesh samples poorly, gives 5% of the conductivity. In grains of 100 nm, whose walls scatter every phonon, it is 0.95 W/(m K), or 99% as much. That includes 0.66 W/(m K) of tunnelling, which was calculated again with the walls' scattering added to the modes' widths. Of the heat in those grains, tunnelling aside, half is carried below 51 cm⁻¹ and nine tenths below 186, and the lowest three branches carry 59%. With tunnelling, the conductivity within such a grain is 1.00 W/(m K) along a, 0.98 along b and 0.86 along c. Tunnelling isn't calculated again for the mean values without four-phonon scattering and with one isotope of each element, but is held at 0.66 W/(m K).", "By the fitted force constants, the lowest optical mode at Γ is 35 cm⁻¹, with 59% of its kinetic energy on Ni (12% on Ni3) and 41% on Ge (17% on Ge3 and 11% on Ge4); and the lowest mode of the waves that double the cell, at q = (0, 0, 1/2), is 35 cm⁻¹, moving the atoms mostly along b, with 60% of its kinetic energy on Ni (12% on Ni2 and 12% on Ni3) and 40% on Ge (12% on Ge3 and 10% on Ge5). Under 40 cm⁻¹ the fit can be off by tens of cm⁻¹, and can hide a weak instability. A mode can be low because its atoms are heavy, so these shares needn't show which atom is held most loosely.", "At 600 K its phonons are strongly damped. Heat then also shifts their frequencies, which is left out, and can change the value by a third or more.", "A separate calculation of its harmonic spectrum, by frozen waves, found no imaginary mode at its own wavevectors."]}, "run_times": {"this_property": ["Drawing of randomly displaced supercells: 8 s on 4 vCPUs (Intel Xeon).", "r²SCAN single point, 146 runs: from 63 s (93 atoms, 16 k-points) to 8.5 min (155 atoms, 48 k-points) on 16 vCPUs, summing to 6.4 h.", "phono3py and FourPhonon, phonon Boltzmann transport with three-phonon scattering and randomly sampled four-phonon processes, after a fit of force constants to given forces (31 atoms, 210 three-phonon q-points): 34 min on 32 vCPUs (AMD EPYC).", "Together these used 121 vCPU-hours."]}}